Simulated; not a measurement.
{"material": "amorphous Ta₇₈Nb₁₂Hf₁₀ oxide", "nominal_atomic_percent": {"Hf": 2.9, "Nb": 3.48, "O": 71.01, "Ta": 22.61}, "how_its_cells_were_made": "The learned potential PET-MAD-S 1.6 cooled 6 melts of about 100 atoms (starting temperature 4300 to 4500 K) at 95 to 99 K/ps, with its pressure corrected to DFT's, to 45% of their starting temperature, and then to 300 K in a few ps. VASP, in r²SCAN+rVV10 without spin, then relaxed each glass's atoms and volume at 0 K. Springs kept the hot anions from pairing. So fast a quench leaves more disorder than a real glass has, and the composition may really crystallise or unmix.", "cell": "Number 2 of 6. One cell's values scatter about the glass's.", "atoms_in_the_cell": {"Hf": 3, "Nb": 4, "O": 71, "Ta": 22}, "structure": {"method": "A learned potential's quench, last relaxed in r²SCAN+rVV10 by our DFT code.", "cubic_cell_side_angstrom": 11.154, "positions_angstrom": {"Hf": [[9.25, 4.86, 3.75], [1.54, 3.94, 8.63], [7.68, 5.94, 1.05]], "Nb": [[11.11, 0.72, 7.75], [6.64, 3.11, 9.31], [5.84, 10.63, 10.54], [3.43, 2.13, 5.98]], "O": [[7.09, 10.97, 5.65], [8.23, 8.59, 6.97], [1.92, 2.09, 4.93], [9.07, 10.88, 0.01], [2.07, 1.88, 1.99], [4.26, 0.35, 5.74], [8.19, 4.0, 8.88], [2.48, 9.14, 1.56], [4.14, 8.44, 5.58], [0.13, 10.55, 1.25], [3.0, 3.11, 7.45], [6.25, 6.92, 6.61], [3.01, 8.75, 8.42], [8.79, 10.26, 2.68], [8.93, 6.36, 7.76], [2.4, 5.07, 4.66], [9.73, 8.9, 9.18], [0.33, 2.47, 7.59], [6.64, 2.09, 7.6], [5.58, 9.4, 7.32], [9.39, 2.17, 5.44], [2.16, 2.6, 9.98], [5.13, 5.63, 4.23], [4.28, 10.8, 9.53], [3.37, 7.2, 11.13], [1.09, 6.99, 1.56], [3.84, 11.02, 2.43], [2.37, 5.51, 9.66], [1.2, 8.79, 10.36], [8.09, 1.78, 1.93], [9.77, 8.35, 0.79], [6.28, 0.09, 1.16], [1.53, 10.15, 3.55], [2.33, 0.05, 11.13], [0.12, 0.33, 5.89], [4.47, 1.91, 0.42], [7.03, 9.47, 9.65], [6.57, 1.28, 10.14], [6.91, 3.5, 0.09], [0.27, 10.91, 9.41], [1.53, 7.34, 4.79], [7.04, 2.54, 4.96], [9.27, 6.33, 2.47], [3.55, 6.35, 6.72], [5.09, 9.17, 0.47], [11.02, 6.51, 9.91], [5.18, 4.22, 9.27], [0.76, 5.29, 7.22], [10.53, 1.82, 0.45], [9.18, 0.75, 7.61], [1.25, 4.21, 0.81], [10.05, 6.24, 5.14], [10.84, 3.96, 9.64], [7.39, 4.63, 2.69], [2.08, 0.27, 7.85], [3.51, 7.7, 3.18], [7.68, 5.06, 5.16], [10.69, 8.36, 3.3], [7.35, 7.81, 1.68], [9.22, 4.89, 0.13], [5.81, 6.02, 0.45], [5.59, 9.49, 3.69], [4.58, 3.24, 5.17], [8.12, 6.7, 10.11], [10.78, 1.12, 3.15], [5.54, 2.84, 2.69], [3.79, 4.45, 0.6], [5.17, 6.97, 9.06], [11.1, 3.95, 4.71], [8.0, 7.91, 4.41], [10.07, 3.7, 2.36]], "Ta": [[4.43, 5.75, 10.45], [11.13, 1.89, 4.78], [1.36, 8.31, 3.08], [1.51, 6.96, 10.9], [0.68, 5.58, 5.44], [6.16, 3.96, 4.11], [4.39, 9.25, 2.2], [7.82, 1.39, 6.33], [9.53, 5.43, 9.38], [2.84, 2.86, 0.52], [5.37, 10.04, 5.53], [1.94, 11.13, 1.87], [6.28, 2.03, 1.15], [7.96, 6.87, 6.01], [8.12, 8.2, 8.79], [2.37, 10.37, 9.36], [9.49, 0.59, 1.69], [8.82, 8.35, 2.73], [10.67, 3.64, 0.61], [4.44, 7.84, 7.57], [3.61, 6.55, 4.8], [10.47, 9.63, 10.86]]}}, "density": {"method": "The volume that VASP's r²SCAN+rVV10 gave after the learned potential's quench.", "known_error": "It was 4% from the measured density (root mean square) in 45 oxide glasses and dense films.", "g_per_cm3": 7.21}, "thermal_conductivity": {"method": "Calculated by the harmonic theory of Allen and Feldman, in r²SCAN+rVV10 without spin, by our plane-wave PAW DFT code. That relaxed the cell's atoms again at its volume, to 0.003 eV/Å, and found its force constants by perturbation theory, at 500 eV and Γ. They were interpolated to 4×4×4 wavevectors, with the long-ranged forces of the Born charges. A mode's diffusivity sums its couplings to the others by the heat flux, and we gave that sum's delta function a Gaussian's standard deviation of 1.1 meV, which is four spacings of the lower half of the modes. The modes have Bose–Einstein statistics, and the structure is frozen at every temperature. Anharmonicity, the long free paths of sound waves, any electrons' heat and a film's interfaces are left out.", "known_error": "It usually reads low, and it failed its check on films. For about 55 bulk oxide glasses at room temperature, it gave a median 0.8 of the measured value, and 0.65 to 1.1 for eight in ten. About a quarter of those were measured as diffusivities, which we multiplied by our own heat capacities. For 19 oxide and nitride films the median was 0.8 too, but that range was 0.5 to 1.6, and it predicted the changes between one laboratory's films no better than assuming none. In–Zn and In–Ga–Zn oxides read 0.45 to 0.75, and no oxide of Hf or Zr could be checked. Other temperatures are nearly unchecked, and the cold values can be much lower still, as Si₃N₄'s was at 100 K.", "at_300_k_w_per_m_k": 0.646, "along_x_y_and_z_at_300_k_w_per_m_k": [0.743, 0.624, 0.572], "by_temperature_w_per_m_k": {"100 K": 0.343, "150 K": 0.457, "200 K": 0.539, "250 K": 0.6, "300 K": 0.646, "400 K": 0.708, "500 K": 0.744, "600 K": 0.767}}, "dielectric_response": {"method": "Perturbation theory in r²SCAN+rVV10 by our DFT code, on a shifted 2×2×2 mesh, with the ions' part from the harmonic modes at Γ. One soft mode can dominate that part in a cell.", "known_error": "These weren't themselves checked against measurements. In 356 oxide cells both constants were a median 2% above those of a method in VASP, whose static constant erred by about 25% against measured oxides. That one was 1.6 to 1.8 times too high for five of nine films with much La or Zr, and only 0.4 to 0.6 of the four highest measured constants, those of Nb₂O₅, SrTa₂O₆, LaLuO₃ and a bismuth borate.", "electronic_dielectric_constant": 4.32, "static_dielectric_constant": 18.0, "mean_born_charges_e": {"Hf": 5.49, "Nb": 5.83, "O": -2.49, "Ta": 6.23}}, "run_times": ["r²SCAN+rVV10 relaxation, perturbation theory with a field and Allen–Feldman sums in our DFT code (100 atoms): 620 s on 16 vCPUs (AMD EPYC)."]}